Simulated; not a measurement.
{"formula": "Li4AlSbO6", "space_group": "C2", "property": "refractive index and optical absorption", "method": {"name": "r²SCAN by independent particles, moved to HSE06's gap, without excitons, local fields, phonons or spin–orbit coupling", "program": "dft", "known_error": "In our tests on 54 crystals with direct gaps over 1.2 eV, it missed the refractive index measured below the gap by 3% on average, while Abbe numbers were about a quarter too high, and absorption near the edge was often only half the measured."}, "notes": ["If p, d or f levels of Sb form a band edge, spin–orbit coupling mixes them, which can shrink the spread between polarisations.", "The onsets share the error of HSE06's gap. In our tests on 19 crystals other than halides to which it gave over 6 eV, HSE06 missed the measured gap, mostly an edge of absorption, by 0.65 eV on average, and was usually too narrow.", "The remaining notes are on the crystal's structure and ground state.", "The gap in r²SCAN is typically 20 to 30% too narrow, by our tests."], "values": {"refractive_index_at_long_wavelengths": 1.75, "electronic_permittivity": 3.07, "refractive_index_at_589_nm": 1.77, "refractive_index_at_589_nm_by_polarisation": {"perpendicular to the ab plane": 1.74, "along b": 1.78, "along a": 1.78}, "birefringence_at_long_wavelengths": 0.04, "birefringence_at_589_nm": 0.042, "abbe_number": 59, "onset_of_direct_absorption_at_1_per_μm_eV": 6.21, "onset_above_band_gap_eV": 0.2, "onset_of_direct_absorption_at_10_per_μm_eV": 6.54, "direct_absorption_at_589_nm_per_μm": 0, "efficiency_of_an_ideal_solar_cell_0.5_μm_thick_by_direct_absorption_percent": 0.0}, "structure": {"cell": {"a": 5.055, "b": 8.755, "c": 5.095, "beta": 109.28}, "sites": [["Li", "2a", 0, 0, 0], ["Li", "2a", 0, 0.3186, 0], ["Li", "2a", 0, 0.6762, 0], ["Li", "2b", 0, 0.1615, 0.5], ["Al", "2b", 0, 0.8297, 0.5], ["Sb", "2b", 0, 0.4953, 0.5], ["O", "4c", 0.2173, 0.6664, 0.728], ["O", "4c", 0.2393, 0.8387, 0.2745], ["O", "4c", 0.2477, 0.9808, 0.7248]], "relaxed_in": "r²SCAN", "starting_structure": "a calculated one from the Open Quantum Materials Database"}, "ground_state": {"method": "r²SCAN", "program": "dft", "energy_above_hull_meV_per_atom": 0, "magnetic_order": "none"}, "notes_on_the_results": {"notes": ["Every transition is moved up by 1.07 eV, which makes the least direct gap 6.20 eV, as in HSE06. The band gap in HSE06 is 6.01 eV, and without phonons nothing is absorbed between the two.", "The transition across r²SCAN's least direct gap, at Γ, is allowed: its Kane energy 2|p|²/m is 1.47 eV, as a mean over polarisations. Another strong transition lies only 0.10 eV higher, and isn't counted.", "Some polarisation reaches 1 per μm at 6.20 eV, and at 6.29 eV all of them do, a spread of 0.10 eV. The first polarisation lies at 30° from c and the last at 7° from a, 86° apart.", "Up to 13 eV, the mean ε₂, smoothed by 0.1 eV, has peaks of 2.1 at 7.4 eV, 1.2 at 8.5 eV and 5.7 at 11.1 eV."]}, "run_times": {"this_property": ["HSE06 single point with band energies (12 atoms, 60 k-points, bands at 5 k-points): 20 s on 16 vCPUs (Intel Xeon).", "r²SCAN single point with independent-particle optics (12 atoms, 180 k-points, 61 bands, k·p interpolation between the k-points): 64 s on 4 vCPUs (Intel Xeon).", "r²SCAN single point with independent-particle optics (12 atoms, 180 k-points, 1 k-point for the optics, 20 empty bands): 10 s on 4 vCPUs (AMD EPYC).", "Together these used 10 vCPU-minutes."]}}